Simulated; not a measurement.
{"title": "Selective deposition: MoO₂Cl₂ [dichlorodioxomolybdenum] on a layer of the inhibitor BuPO₃H₂ [butylphosphonic acid] on amorphous Al₂O₃ with 7.2 OH per nm²", "layer": {"each_molecule_binds_by": "BuPO₃H₂ + OH* → PC₄H₁₀O₃* + H₂O", "note": "The layer is taken as given here, whether or not it would form and last at a process's temperature. Its groups differ in their H atoms, and by their shortest bonds the cell has 3 PC₄H₉O₃, 2 PC₄H₁₀O₃ and 1 PC₄H₁₁O₃."}, "notation": "A star marks what is bound to the surface, and an inhibitor's group is written as its formula in square brackets.", "series": [{"series": "Selective deposition: MoO₂Cl₂ [dichlorodioxomolybdenum] on a layer of BuPO₃H₂ [butylphosphonic acid] on each surface", "what_changes": "the surface"}, {"series": "Selective deposition: each precursor on a layer of BuPO₃H₂ [butylphosphonic acid] on amorphous Al₂O₃ with 7.2 OH per nm²", "what_changes": "the precursor"}, {"series": "Selective deposition: MoO₂Cl₂ [dichlorodioxomolybdenum] on a layer of each inhibitor on amorphous Al₂O₃ with 7.2 OH per nm²", "what_changes": "the inhibitor"}], "method": {"slab": "The slab was cut from a glass that the learned potential PET-MAD-S 1.6 quenched from the melt, and that r²SCAN+rVV10 relaxed to zero stress. Its lower part is held, and carries three split water molecules. That potential placed the water, and annealed the slab, and r²SCAN+rVV10 then chose among several forms. Learned potentials proposed the layer's packing. For this record DFT relaxed all but the 52 held atoms of the slab's 207 (Al₃₆P₆C₂₄H₆₈O₇₃), in a periodic cell of 10.36 by 10.70 Å at 90° (1.11 nm²) that is 35 Å high. Those atoms and that height are the full layer's.", "dft": "Plane-wave PAW DFT, with a cutoff of 540 eV (around which the plane waves fade out), the Γ point alone, Gaussian smearing of 0.01 eV and a dipole correction. Each gas is one molecule in a box, at the same cutoff. Structures were converged on r²SCAN+rVV10's own forces, to 0.05 eV/Å, or at worst 0.1, unless a doubt says otherwise, by our optimiser, in which a learned potential only chooses the next point. Each energy is then a single point with a search for lower electronic states, magnetic ones included. The values in HSE06-D3(BJ), optB88-vdW, rev-vdW-DF2 and ωB97M-V are such single points on r²SCAN+rVV10's structures, and not those methods' own minima or saddles.", "search": "The structures were proposed by the potential PET-MAD (PET-MAD-S 1.6, learned from r²SCAN without spin), with D3(BJ) added. For binding, the whole precursor was dropped on the layer from up to 28 starts, and the lowest were briefly annealed with the layer. A reaction's own start counts as bound too, unless the potential's way in to it has a hump that would hinder it. A lower start behind such a hump is noted, or listed as a reaction if it binds by over 1.8 eV. Each search's energies count from the lowest, in DFT, of a few forms of the layer alone, among them any lower one that it had itself made. These reactions were searched, unless a note says otherwise: up to three sorts with the face itself, at the roomiest places that the layer leaves, and the likeliest of a few sorts of attack on the inhibitor. For each, the precursor was lowered into the layer from up to 28 starts, held with its bonds half made, and annealed. The lowest structures were climbed to saddles, or scanned along those bonds. Where the top was low, the precursor was also drawn back out by stages, to look for a higher point on its way in. DFT then converged the best path's top and its products, but didn't follow the path between them. A saddle has a negative curvature in DFT along the reacting bonds, and may have soft unstable motions besides. Where none was reached, the top is a structure that springs held, without the springs' energy, which can lie above or below the true saddle. Where the way in has a top too, the values are for the one whose free energy at 500 K is estimated to be higher, and each rate takes whichever is higher by its own method and temperature. A second learned potential also annealed some of the best structures, and its structure is used where DFT found that clearly lower. A lower pose or path, or another reaction altogether, may exist.", "states": "All of these are r²SCAN+rVV10's, unless a key names another method. An atom's number is its place in the cell, and a bonded neighbour is any atom within about 1.3 times the sum of the covalent radii, which at a saddle can be a mere contact. Energies count from the surface before the step, with any arriving gas far away. A slab's gap and edges are those of the whole thin slab at its k-points, surface states and underside included, so they aren't the material's own. The dipole is the whole cell's, and is positive where its positive end is on top. The room above a site is the mean distance to the inhibitors' nearest heavy atom from points 1.5, 3 and 4.5 Å above it, each counted up to 6 Å. Positions are those of the precursor and the atoms that hold it, with the vacuum along +z.", "rates": "Rates are by transition-state theory, from each named method's energies on r²SCAN+rVV10's structures, with a value for each temperature. The spread is the range of the methods' logarithms. rev-vdW-DF2 and optB88-vdW are close kin, so their agreement shows little. Gases are ideal, with their translation, rigid rotation, symmetry number and spin. Calculated vibrations are r²SCAN+rVV10's harmonic ones, of the whole molecule and of the surface's light atoms that it engages. A small imaginary one counts as real, and any under 50 cm⁻¹ is raised to that. Estimated vibrations come from a rule of ours, which turns a gas's rigid motions into soft vibrations and is fitted to calculated ones, so their prefactors are only typical ones. On 919 calculated states, most of them outside that fit, it misses the free energy's thermal part by 12% on average (about 13-fold in a rate at 280 °C), and by far more with bulky ligands, so it's shifted to match a like calculated state where there is one. Every site is taken to cover 0.2 nm², to match the calculated one, to ignore its neighbours and to trap each molecule that strikes it while it's empty. Desorption follows from that by detailed balance. “At once” marks a constant over kT/h, about 10¹³ s⁻¹, where this theory fails and no spread is given. A reaction's rate is how fast an unreacted site is converted for good, if that were its only reaction. A product can fall back until its by-product leaves, or until a further step uses it up, which is assumed to take a second. Only the time that a site spends unreacted is counted, so a rate can exceed that step's. The rate includes the wait for a molecule, so it can't exceed the collisions, and methods that all reach that limit may still differ on the barrier. Tunnelling, other conformers and a weakly bound molecule's free gliding are left out, so the spread isn't the whole error. These are single steps on an ideal face, and not rates of growth."}, "known_errors": ["This method's transition states missed our check against measurements: r²SCAN+rVV10 put 18 of 19, mostly of small molecules on silicon and metals, lower against the gas than experiments do, and was off by 0.38 eV on average (76% of their mean size, or 3.7 decades in a rate at 250 °C), and rev-vdW-DF2 by 0.30 eV (59%). A second check judged r²SCAN+rVV10's mean errors by pass marks that we fixed beforehand. Its measurements are mostly of small molecules, and its desorptions mostly of weakly bound ones, near 200 K. The 55 free-energy barriers to desorption from metals were 22% off, mostly too high, which passes, but is no better than guessing one value for all (rev-vdW-DF2 was 30% off, mostly too low, and misses). Without Au and Ag r²SCAN+rVV10's error is 32%, which would miss. The 31 on bare oxides and graphite were 18% off, which passes (rev-vdW-DF2 was 29% off, and misses). The 20 prefactors of desorption were 1.5 decades off, mostly too high, which only just passes, but is no better than guessing one value for all. The 16 free-energy barriers to a first reaction on metals were 26% off, mostly too low, which misses (rev-vdW-DF2 was 26% off, mostly too low, and misses). The 14 free-energy barriers to a layer's decomposition on metals were 51% off, mostly too high, which misses, and is no better than guessing one value for all (rev-vdW-DF2 was 50% off, and misses). The worst was four times too high, in a perfect layer that left its fragments no free site, and 3 more layers gave no value. The 10 chances that a precursor reacts at a collision were 4.2 decades off, too high in 8, which misses, and is no better than guessing one value for all (rev-vdW-DF2 was 4.0 decades off, too high in 8, and misses). About half of those references are our estimates from the dose that saturates a face, whereas the calculation is for its best site. The 12 chances that H₂ or CH₄ reacts at a collision with a metal were 1.6 decades off, too high in 12, which passes (rev-vdW-DF2 was 1.0 decades off, too high in 10, and passes). The 43 full layers' densities were 27% off, which misses. On metals the outcome was right for 42 of 43 molecules that react on heating, and 18 of 27 that leave whole, which misses. Another 5 of its slowest cases hadn't ended. No rate was checked for a precursor of Mo, Ru or Hf, on a native oxide, or for any precursor on a layer.", "The layer is one packing in a small periodic cell, on an ideal slab, and a missing molecule repeats in every cell. A real layer has a range of gaps, and boundaries and dirt, and can spread aside to make room. A co-reactant can also change it, as by hydrolysing a silane's remaining ligands. So these numbers don't say whether a real film grows. No barrier in a layer has been checked against a measurement.", "Forty cases on layers were searched again, from another seed and with twice the effort. In r²SCAN+rVV10, 76 bound states moved by 0.06 eV on average (5% of the binding), and three were lower by 0.2 to 0.9 eV. 126 reactions' tops moved by 0.15 eV (13% of their mean distance from the gas's level): 12 were lower by 0.2 to 1.3 eV, and 14 higher by 0.2 to 1.0. So the fastest rate at 250 °C moved over a hundredfold on 17 of 75 faces. Both searches share their potentials and their rules for sites, and can miss the same path.", "Outside the rates, energies are electronic ones, extrapolated to no smearing, with no zero-point, thermal or entropy terms and no spin–orbit coupling. They hold for this slab and coverage, and the slab's size wasn't varied for this case.", "These are calculated steps on ideal slabs, and no forecast of whether or where a film grows, even where the methods agree. A rule that we built on such steps called 22 of 50 published cases of selective deposition rightly (44%), where always saying “no selectivity” gets 25.", "The Al₂O₃ slab isn't in its lowest form. The values here count from the slab as it was prepared, unless they say otherwise."], "doubts": ["This is one patch of 1.1 nm² of one glass, whose sites differ from each other and from other patches'."], "on_the_full_layer": {"the_layer_alone": {"room_above_the_roomiest_site_Å": 2.0, "gap_eV": {"r²SCAN+rVV10": 4.72, "HSE06-D3(BJ)": 5.78}, "band_edges_from_the_vacuum_eV": {"r²SCAN+rVV10": {"highest_filled": -6.47, "lowest_empty": -1.74}, "HSE06-D3(BJ)": {"highest_filled": -7.3, "lowest_empty": -1.52}}, "dipole_e_Å": -0.03}, "binding": {"value": {"quantity": "adsorption energy of the whole precursor, which is negative where it binds", "eV": {"r²SCAN+rVV10": -0.44, "HSE06-D3(BJ)": -0.46, "optB88-vdW": -0.56, "rev-vdW-DF2": -0.31, "ωB97M-V": -0.52}, "agreement": "The slab's 5 methods with dispersion agree on the sign, and span 0.25 eV, or 57% of r²SCAN+rVV10's value."}, "held_by": "no bond or hydrogen bond, going by distances", "shortest_distances_Å": {"its Mo to an inhibitor's H": 2.92}, "height_of_its_Mo_above_the_undisturbed_layer's_highest_heavy_atom_Å": -1.2, "bader_charge_of_the_bound_molecule_e": -0.01, "notes_on_the_results": {"doubts": ["The search met a form of the layer that lies 0.35 eV below the one that it was given, and its energies count from that."]}}, "reactions": [{"sort": "exchange of its Cl with the face's O–H", "equation": "O–H* + MoO₂Cl₂ → O–MoO₂Cl* + HCl"}, {"sort": "an attack at the inhibitor's own O–H", "equation": "[C₄H₉O₃P]H* + MoO₂Cl₂ → [C₄H₉O₃P]MoOCl₂(OH)*", "outcome": "DFT converged a saddle. On the way in between the inhibitors, the potential found no hump that lay above both its own top of the reaction and a level 1.1 eV under the gas.", "doubts": ["Some of these results are doubtful; see the notes after them."], "values": [{"quantity": "energy of the saddle, from the layer and the gas apart", "eV": {"r²SCAN+rVV10": 0.83, "HSE06-D3(BJ)": 0.93, "optB88-vdW": 0.72, "rev-vdW-DF2": 0.96, "ωB97M-V": 0.92}, "agreement": "The slab's 5 methods with dispersion agree on the sign, and span 0.24 eV, or 29% of r²SCAN+rVV10's value."}, {"quantity": "barrier, from the bound precursor to the saddle", "eV": {"r²SCAN+rVV10": 1.27, "HSE06-D3(BJ)": 1.39, "optB88-vdW": 1.28, "rev-vdW-DF2": 1.27, "ωB97M-V": 1.44}, "agreement": "The slab's 5 methods with dispersion span 0.17 eV, or 13% of r²SCAN+rVV10's value."}, {"quantity": "reaction energy with all the products on the surface, from the layer and the gas apart", "eV": {"r²SCAN+rVV10": -0.11, "HSE06-D3(BJ)": -0.04, "optB88-vdW": -0.14, "rev-vdW-DF2": 0.13, "ωB97M-V": -0.03}, "agreement": "The slab's 5 methods with dispersion disagree on the sign, and span 0.27 eV, or 245% of r²SCAN+rVV10's value."}], "states": [{"state": "the reaction's top", "energy_eV": 0.83, "lengths_Å": {"H189–O209": 1.16, "Mo208–O123": 2.17, "O123–H189": 1.3}, "height_of_its_Mo_above_the_undisturbed_layer's_highest_heavy_atom_Å": -2.1, "bonded_neighbours_Å": {"O123": "P122 1.61, Mo208 2.17", "H189": "O209 1.16", "Mo208": "O210 1.67, O209 1.79, O123 2.17, Cl211 2.26, Cl212 2.26", "O209": "H189 1.16, Mo208 1.79"}, "bader_charges_e": {"O123": -1.42, "H189": 0.66, "Mo208": 2.54, "O209": -0.97}, "gap_eV": {"r²SCAN+rVV10": 1.27, "HSE06-D3(BJ)": 2.32}, "dipole_e_Å": -0.1}, {"state": "the products on the surface", "energy_eV": -0.11, "lengths_Å": {"H189–O209": 1.07, "Mo208–O123": 1.94, "O123–H189": 2.65}, "height_of_its_Mo_above_the_undisturbed_layer's_highest_heavy_atom_Å": -2.6, "bonded_neighbours_Å": {"O123": "P122 1.58, Mo208 1.94", "H189": "O209 1.07", "Mo208": "O210 1.67, O209 1.81, O123 1.94, Cl212 2.31, Cl211 2.32", "O209": "H189 1.07, Mo208 1.81"}, "bader_charges_e": {"O123": -1.39, "H189": 0.67, "Mo208": 2.63, "O209": -1.07}, "gap_eV": {"r²SCAN+rVV10": 1.91, "HSE06-D3(BJ)": 2.95}, "dipole_e_Å": -0.52}], "positions_Å": {"the reaction's top": "P122 6.24 4.86 20.18; O123 5.21 3.88 20.94; H189 4.70 2.71 20.66; Mo208 4.87 2.86 22.83; O209 4.33 1.90 21.41; O210 6.45 2.46 23.16; Cl211 3.69 1.74 24.40; Cl212 4.52 4.94 23.63"}, "notes_on_the_results": {"doubts": ["Its saddle wasn't followed down to the reactants and the products.", "The search met a form of the layer that lies 0.35 eV below the one that it was given, and its energies count from that."]}}], "rates": {"celsius": [250, 400, 550], "gas_pressure_Pa": 10, "log10_collisions_with_a_site_per_second": [4.2, 4.2, 4.1], "the_whole_molecule": {"vibrations": "estimated", "entropy_of_adsorption_J_per_mol_K_at_400_C_and_1_bar": -163, "desorption": {"log10_rate_constant_per_second": {"r²SCAN+rVV10": ["at once", "at once", "at once"], "rev-vdW-DF2": ["at once", "at once", "at once"], "optB88-vdW": [12.4, "at once", "at once"], "HSE06-D3(BJ)": ["at once", "at once", "at once"], "ωB97M-V": [12.8, "at once", "at once"]}}, "log10_share_of_sites_taken_if_it_did_not_react": {"r²SCAN+rVV10": [-9.3, -10.0, -10.5], "rev-vdW-DF2": [-10.6, -11.0, -11.3], "optB88-vdW": [-8.2, -9.2, -9.7], "HSE06-D3(BJ)": [-9.2, -9.9, -10.4], "ωB97M-V": [-8.6, -9.5, -10.0], "spread": [2.4, 1.8, 1.6]}}, "reactions": [{"equation": "O–H* + MoO₂Cl₂ → O–MoO₂Cl* + HCl"}, {"equation": "[C₄H₉O₃P]H* + MoO₂Cl₂ → [C₄H₉O₃P]MoOCl₂(OH)*, where the inhibitor's group is in square brackets", "note": "By r²SCAN+rVV10 at 250 °C its product mostly falls back, so its rate rests on the assumed further step, and would be higher if that is quicker.", "vibrations": "estimated", "over_its_transition_state_from_the_bound_molecule": {"log10_prefactor_per_second_at_400_C": 12.4, "arrhenius_activation_energy_eV_at_400_C": {"r²SCAN+rVV10": 1.28, "rev-vdW-DF2": 1.28, "optB88-vdW": 1.28, "HSE06-D3(BJ)": 1.39, "ωB97M-V": 1.45}, "log10_rate_constant_per_second": {"r²SCAN+rVV10": [0.1, 2.8, 4.6], "rev-vdW-DF2": [0.1, 2.8, 4.6], "optB88-vdW": [0.0, 2.8, 4.5], "HSE06-D3(BJ)": [-1.0, 1.9, 3.9], "ωB97M-V": [-1.5, 1.5, 3.5], "spread": [1.6, 1.3, 1.1]}}, "log10_reverse_rate_constant_per_second": {"r²SCAN+rVV10": [4.2, 6.2, 7.5], "rev-vdW-DF2": [5.2, 7.0, 8.1], "optB88-vdW": [4.9, 6.8, 8.0], "HSE06-D3(BJ)": [3.8, 5.9, 7.3], "ωB97M-V": [4.0, 6.1, 7.4], "spread": [1.4, 1.1, 0.8]}, "log10_rate_of_first_reaching_its_product_per_site_per_second": {"r²SCAN+rVV10": [-9.2, -7.2, -5.9], "rev-vdW-DF2": [-10.5, -8.2, -6.7], "optB88-vdW": [-8.1, -6.4, -5.2], "HSE06-D3(BJ)": [-10.2, -8.0, -6.5], "ωB97M-V": [-10.1, -7.9, -6.5], "spread": [2.4, 1.8, 1.5]}, "log10_rate_per_site_per_second_if_it_were_the_only_reaction": {"r²SCAN+rVV10": [-13.4, -13.4, -13.4], "rev-vdW-DF2": [-15.7, -15.2, -14.8], "optB88-vdW": [-13.1, -13.2, -13.2], "HSE06-D3(BJ)": [-14.0, -13.9, -13.8], "ωB97M-V": [-14.1, -14.0, -13.9], "spread": [2.6, 2.0, 1.6]}}]}}, "on_the_layer_with_one_molecule_missing": {"the_layer_alone": {"room_above_the_roomiest_site_Å": 2.2, "gap_eV": {"r²SCAN+rVV10": 4.62, "HSE06-D3(BJ)": 5.66}, "band_edges_from_the_vacuum_eV": {"r²SCAN+rVV10": {"highest_filled": -6.2, "lowest_empty": -1.57}, "HSE06-D3(BJ)": {"highest_filled": -7.01, "lowest_empty": -1.35}}, "dipole_e_Å": 0.08}, "binding": {"value": {"quantity": "adsorption energy of the whole precursor, which is negative where it binds", "eV": {"r²SCAN+rVV10": -1.21, "HSE06-D3(BJ)": -1.22, "optB88-vdW": -1.22, "rev-vdW-DF2": -0.9, "ωB97M-V": -1.37}, "agreement": "The slab's 5 methods with dispersion agree on the sign, and span 0.47 eV, or 39% of r²SCAN+rVV10's value."}, "held_by": "bonding of its Mo to an inhibitor's O and hydrogen bonding of its Cl to an inhibitor's H", "shortest_distances_Å": {"its Cl to an inhibitor's H": 2.07, "its Mo to an inhibitor's O": 2.06}, "height_of_its_Mo_above_the_undisturbed_layer's_highest_heavy_atom_Å": -2.8, "bader_charge_of_the_bound_molecule_e": -0.16, "changes_among_the_surface's_own_bonds": "O180–H191 formed", "notes_on_the_results": {"doubts": ["The search met a form of the layer that lies 0.65 eV below the one that it was given, and its energies count from that."]}}, "reactions": [{"sort": "exchange of its Cl with the face's O–H", "equation": "O–H* + MoO₂Cl₂ → O–MoO₂Cl* + HCl"}, {"sort": "an attack at the inhibitor's own O–H, with the precursor bonding to that group's free O", "equation": "[C₄H₉O₃P]H* + MoO₂Cl₂ → [C₄H₉O₃P]MoO₂Cl* + HCl", "outcome": "Its products lie above any top that was found, so it rises to them.", "values": [{"quantity": "reaction energy with all the products on the surface, from the layer and the gas apart", "eV": {"r²SCAN+rVV10": -0.39, "HSE06-D3(BJ)": -0.44, "optB88-vdW": -0.52, "rev-vdW-DF2": -0.2, "ωB97M-V": -0.5}, "agreement": "The slab's 5 methods with dispersion agree on the sign, and span 0.32 eV, or 82% of r²SCAN+rVV10's value."}, {"quantity": "reaction energy with its last product in the gas, from the layer and the gas apart", "eV": {"r²SCAN+rVV10": -0.45, "HSE06-D3(BJ)": -0.49, "optB88-vdW": -0.49, "rev-vdW-DF2": -0.23, "ωB97M-V": -0.67}, "agreement": "The slab's 5 methods with dispersion agree on the sign, and span 0.44 eV, or 98% of r²SCAN+rVV10's value."}], "states": [{"state": "the products on the surface", "energy_eV": -0.39, "lengths_Å": {"H137–Cl195": 1.35, "Mo192–O125": 1.85, "O126–H137": 1.58, "Mo192–Cl195": 4.35}, "height_of_its_Mo_above_the_undisturbed_layer's_highest_heavy_atom_Å": -3.8, "other_changes_among_the_surface's_own_bonds": "O180–H191 formed, and O98–H191 parted", "bonded_neighbours_Å": {"O125": "P124 1.62, Mo192 1.85", "O126": "P124 1.49", "H137": "Cl195 1.35", "Mo192": "O193 1.69, O194 1.69, O125 1.85, Cl196 2.24", "Cl195": "H137 1.35"}, "bader_charges_e": {"O125": -1.33, "O126": -1.5, "H137": 0.43, "Mo192": 2.59, "Cl195": -0.49}, "gap_eV": {"r²SCAN+rVV10": 3.06, "HSE06-D3(BJ)": 4.08}, "dipole_e_Å": -0.71}, {"state": "the surface without what leaves", "energy_eV": -0.45, "lengths_Å": {"Mo192–O125": 1.89}, "height_of_its_Mo_above_the_undisturbed_layer's_highest_heavy_atom_Å": -4.1, "other_changes_among_the_surface's_own_bonds": "Al73–O127, Al87–O126 and O180–H191 formed, and Al87–O127 and O98–H191 parted", "bonded_neighbours_Å": {"O125": "P124 1.59, Mo192 1.89", "O126": "P124 1.51, Al87 1.82", "Mo192": "O193 1.68, O194 1.69, O125 1.89, O98 2.38, Cl196 2.29"}, "bader_charges_e": {"O125": -1.37, "O126": -1.61, "Mo192": 2.63}, "gap_eV": {"r²SCAN+rVV10": 2.31, "HSE06-D3(BJ)": 3.48}, "dipole_e_Å": 0.01}], "positions_Å": {"the products on the surface": "P124 6.69 3.58 19.50; O125 5.73 2.29 19.63; O126 6.09 4.62 20.39; H137 5.62 4.05 21.79; Mo192 5.65 0.45 19.89; O193 6.91 -0.36 19.11; O194 4.15 -0.16 19.40; Cl195 5.27 3.49 22.97; Cl196 5.85 0.05 22.08"}, "notes_on_the_results": {"doubts": ["The search met a form of the layer that lies 0.65 eV below the one that it was given, and its energies count from that."]}}], "rates": {"celsius": [250, 400, 550], "gas_pressure_Pa": 10, "log10_collisions_with_a_site_per_second": [4.2, 4.2, 4.1], "the_whole_molecule": {"vibrations": "estimated", "entropy_of_adsorption_J_per_mol_K_at_400_C_and_1_bar": -200, "desorption": {"log10_prefactor_per_second_at_400_C": 18.4, "arrhenius_activation_energy_eV_at_400_C": {"r²SCAN+rVV10": 1.12, "rev-vdW-DF2": 0.81, "optB88-vdW": 1.13, "HSE06-D3(BJ)": 1.13, "ωB97M-V": 1.28}, "log10_rate_constant_per_second": {"r²SCAN+rVV10": [7.6, 10.0, 11.5], "rev-vdW-DF2": [10.6, 12.4, "at once"], "optB88-vdW": [7.5, 10.0, 11.5], "HSE06-D3(BJ)": [7.5, 9.9, 11.5], "ωB97M-V": [6.1, 8.8, 10.6], "spread": [4.5, 3.6, null]}}, "log10_share_of_sites_taken_if_it_did_not_react": {"r²SCAN+rVV10": [-3.4, -5.9, -7.4], "rev-vdW-DF2": [-6.4, -8.2, -9.3], "optB88-vdW": [-3.3, -5.8, -7.4], "HSE06-D3(BJ)": [-3.3, -5.8, -7.3], "ωB97M-V": [-1.9, -4.7, -6.5], "spread": [4.5, 3.5, 2.8]}}, "reactions": [{"equation": "O–H* + MoO₂Cl₂ → O–MoO₂Cl* + HCl"}, {"equation": "[C₄H₉O₃P]H* + MoO₂Cl₂ → [C₄H₉O₃P]MoO₂Cl* + HCl, where the inhibitor's group is in square brackets", "note": "Its energy rises all the way to its products, with no transition state.", "vibrations": "estimated", "log10_chance_that_a_colliding_molecule_reacts_before_it_leaves": {"r²SCAN+rVV10": [-2.0, -2.7, -3.0], "rev-vdW-DF2": [-3.9, -4.1, -4.2], "optB88-vdW": [-0.8, -1.7, -2.3], "HSE06-D3(BJ)": [-1.5, -2.3, -2.7], "ωB97M-V": [-1.1, -1.9, -2.4], "spread": [3.1, 2.4, 1.9]}, "log10_rate_per_site_per_second_if_it_were_the_only_reaction": {"r²SCAN+rVV10": [2.2, 1.5, 1.1], "rev-vdW-DF2": [0.3, 0.0, -0.1], "optB88-vdW": [3.4, 2.4, 1.9], "HSE06-D3(BJ)": [2.7, 1.9, 1.4], "ωB97M-V": [3.1, 2.3, 1.7], "spread": [3.1, 2.4, 2.0]}}]}}, "run_times": ["annealing of the layer with the learned potential PET-MAD and D3(BJ), 2 runs (191 to 207 atoms): 1,037 to 1,605 s each on 16 vCPUs (AMD EPYC, Intel Xeon).", "search for the precursor's poses on the layer with the learned potential PET-MAD and D3(BJ), 2 runs (196 to 212 atoms): 1,329 to 2,048 s each on 16 vCPUs (AMD EPYC).", "search for the precursor's reaction in the layer with the learned potential PET-MAD and D3(BJ), 4 runs (196 to 212 atoms): 2,632 to 10,023 s each on 16 vCPUs (AMD EPYC, Intel Xeon).", "r²SCAN+rVV10 relaxation of a molecule in the DFT code, with the learned potential PET-MAD choosing the steps, 2 runs (2 to 5 atoms): 15 to 22 s each on 8 vCPUs (AMD EPYC).", "r²SCAN+rVV10 single point of a molecule in the DFT code, with a search for lower electronic states, 2 runs (2 to 5 atoms): 16 to 33 s each on 8 vCPUs (AMD EPYC).", "r²SCAN+rVV10 relaxation, with the learned potential PET-MAD choosing the steps, 18 runs (191 to 212 atoms): 20 to 228 s each on 16 vCPUs (AMD EPYC, Intel Xeon).", "anneals by molecular dynamics, and relaxations with a learned potential, and not DFT, 6 runs (196 to 212 atoms): 90 to 173 s each on one shared H100.", "r²SCAN+rVV10 single point, with a search for lower electronic states, 14 runs (191 to 212 atoms): 53 to 243 s each on 16 vCPUs (AMD EPYC, Intel Xeon).", "r²SCAN+rVV10 held relaxation, with the learned potential PET-MAD choosing the steps (212 atoms): 104 s on 16 vCPUs (AMD EPYC).", "r²SCAN+rVV10 search for a saddle in the DFT code, with the learned potential PET-MAD choosing the steps, 5 runs (196 to 212 atoms): 115 to 424 s each on 16 vCPUs (AMD EPYC, Intel Xeon).", "rev-vdW-DF2 single point, with a search for lower electronic states, 3 runs (191 to 207 atoms): 44 to 65 s each on 16 vCPUs (AMD EPYC).", "optB88-vdW single point, with a search for lower electronic states, 3 runs (191 to 207 atoms): 49 to 54 s each on 16 vCPUs (AMD EPYC).", "HSE06-D3(BJ) single point, with a search for lower electronic states, 3 runs (191 to 207 atoms): 13 s each on one H200.", "ωB97M-V single point, with a search for lower electronic states, 3 runs (191 to 207 atoms): 23 to 27 s each on one H200.", "rev-vdW-DF2 single point of a molecule in the DFT code, with a search for lower electronic states, 2 runs (2 to 5 atoms): 15 to 16 s each on 8 vCPUs (AMD EPYC).", "optB88-vdW single point of a molecule in the DFT code, with a search for lower electronic states, 2 runs (2 to 5 atoms): 11 to 15 s each on 8 vCPUs (AMD EPYC).", "HSE06-D3(BJ) single point of a molecule in the DFT code, with a search for lower electronic states, 2 runs (2 to 5 atoms): 14 to 23 s each on 8 vCPUs (AMD EPYC).", "ωB97M-V single point of a molecule in the DFT code, with a search for lower electronic states, 2 runs (2 to 5 atoms): 35 to 38 s each on 8 vCPUs (AMD EPYC).", "rev-vdW-DF2 single points on 4 structures in the DFT code, with a search for lower electronic states (212 atoms): 272 s on 16 vCPUs (AMD EPYC).", "optB88-vdW single points on 4 structures in the DFT code, with a search for lower electronic states (212 atoms): 409 s on 16 vCPUs (AMD EPYC).", "HSE06-D3(BJ) single points on 4 structures in the DFT code, with a search for lower electronic states (212 atoms): 54 s on one H200.", "ωB97M-V single points on 4 structures in the DFT code, with a search for lower electronic states (212 atoms): 111 s on one H200.", "rev-vdW-DF2 single points on 7 structures in the DFT code, with a search for lower electronic states (196 atoms): 404 s on 16 vCPUs (AMD EPYC).", "optB88-vdW single points on 7 structures in the DFT code, with a search for lower electronic states (196 atoms): 318 s on 16 vCPUs (AMD EPYC).", "HSE06-D3(BJ) single points on 7 structures in the DFT code, with a search for lower electronic states (196 atoms): 90 s on one H200.", "ωB97M-V single points on 7 structures in the DFT code, with a search for lower electronic states (196 atoms): 202 s on one H200.", "r²SCAN+rVV10 force constants by finite differences in the DFT code, 2 runs (191 to 196 atoms): 214 to 601 s each on 16 vCPUs (AMD EPYC).", "r²SCAN+rVV10 force constants by finite differences in the DFT code (5 atoms): 143 s on 8 vCPUs (AMD EPYC)."]}